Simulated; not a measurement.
{"formula": "Fe3Co2", "space_group": "I4/mmm", "property": "band gap", "method": {"name": "HSE06, without phonons or spin–orbit coupling", "program": "dft", "known_error": "In our tests HSE06 closed several narrow gaps, of up to 0.3 eV, and an optical one of 0.75 eV. A zero can also be false where the real crystal has a lower symmetry."}, "notes": ["The remaining notes are on the crystal's structure and ground state.", "r²SCAN puts the magnetic metals Cr, Fe and Co too low in energy beside many of their compounds, so one that has been made can seem unstable, most of all where that element is among its competing phases.", "r²SCAN can give a metal moments that are too large, or that the real one lacks, and can choose the wrong order."], "structure": {"cell": {"a": 2.835, "c": 14.321}, "sites": [["Fe", "2a", 0, 0, 0], ["Fe", "4e", 0, 0, 0.1976], ["Co", "4e", 0, 0, 0.4009]], "relaxed_in": "r²SCAN", "starting_structure": "a calculated one from the Alexandria database"}, "values": {"band_gap_eV": 0.0}, "ground_state": {"method": "r²SCAN", "program": "dft", "energy_above_hull_meV_per_atom": 3, "band_gap_eV": 0.0, "magnetic_order": "ferromagnetic"}, "notes_on_the_results": {"notes": ["Neither spin has a gap at the Fermi level in HSE06."]}, "run_times": {"this_property": ["HSE06 single point with band energies (5 atoms, 288 k-points, bands at 6 k-points, spin-polarised): 15 s on 16 vCPUs (AMD EPYC).", "HSE06 single point (5 atoms, 288 k-points, spin-polarised): 15 s on 16 vCPUs (AMD EPYC).", "Together these used 8.0 vCPU-minutes."]}}